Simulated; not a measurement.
{"formula": "Ti3Ga", "space_group": "I4/mmm", "property": "orbital make-up of the electronic states", "method": {"name": "r²SCAN, with Löwdin's projections of the states", "program": "our DFT code", "known_error": "In our tests on 61 crystals, our DFT code and VASP agreed within 0.05 eV on a centre and 1 point on a share nine times in ten, but another choice of orbitals often changes a share by 10 to 60% of itself, and typically moves a centre by 0.1 eV, or by 0.3 for an early metal's d and 0.7 for a metal's p."}, "notes": ["Our DFT code projects the states on free atoms' orbitals, made orthogonal by Löwdin's method, and our own script averages over energy, so counts and shares are approximate.", "A shell's centre is the mean energy of the middle 80% of its filled states, over all its element's atoms, and its marks are the means around their 10% and 90% points. Its count includes its share of the bonds, so a formally empty shell has one too.", "Energies are from the Fermi level, and states are counted down to −17 eV. A shell may have gaps between its marks, so its centre is a mean and needn't be a level. Weight in a distant band can pull a mark far out, and the centre too.", "Densities of states are of both spins, and are converged to about 5%, except beside narrow peaks and in dips. Those at the Fermi level are averaged over about 0.1 eV, so beside a steep edge they take in its tail.", "The rest of the states lies in shells that aren't named, such as most elements' outer s, or in no orbital, as between the atoms. Most metals' empty p shells aren't projected on, so their neighbours' counts and shares take in part of that weight."], "caution": "The crystal's structure or ground state is in some doubt; see the notes after the results.", "structure": {"cell": {"a": 3.907, "c": 8.586}, "sites": [["Ti", "2a", 0, 0, 0], ["Ti", "4d", 0, 0.5, 0.25], ["Ga", "2b", 0, 0, 0.5]], "relaxed_in": "r²SCAN", "starting_structure": "a calculated one from the Open Quantum Materials Database"}, "values": {"filled_shells": {"Ti 3d": {"electrons_per_atom": 2.9, "centre_eV": -1.26, "lower_mark_eV": -3.3, "upper_mark_eV": -0.3}, "Ga 4s": {"electrons_per_atom": 1.2, "centre_eV": -6.92, "lower_mark_eV": -8.0, "upper_mark_eV": -4.4}, "Ga 4p": {"electrons_per_atom": 2.7, "centre_eV": -2.53, "lower_mark_eV": -4.3, "upper_mark_eV": -0.9}}, "states_at_the_fermi_level_per_eV_per_atom": 0.68, "mean_states_per_eV_per_atom_in_ranges_from_the_fermi_level": {"−1.5 to 0 eV": 1.18, "−0.3 to 0 eV": 0.77, "0 to 0.3 eV": 0.62, "0 to 1.5 eV": 0.99}, "shares_at_the_fermi_level_percent": {"Ti 3d": 79, "Ga 4p": 13, "Ga 4s": 1, "the rest": 8}, "states_at_the_fermi_level_per_eV_per_atom_of_its_element": {"Ti 3d": 0.72, "Ga 4s": 0.014, "Ga 4p": 0.35}}, "ground_state": {"method": "r²SCAN", "program": "our DFT code", "energy_above_hull_meV_per_atom": 5, "magnetic_order": "antiferromagnetic"}, "notes_on_the_results": {"notes": ["Within 1.5 eV of the Fermi level the density of states, per eV and atom and averaged over about 0.1 eV, is highest (1.81) at −1.30 eV. It stays above half of that from −1.53 to −0.23 eV, which reaches beyond those 1.5 eV. Within 1.5 eV of the Fermi level it is lowest (0.61) at +0.20 eV.", "The remaining notes are on the crystal's structure and ground state.", "The crystal lies 5 meV per atom above another structure of this formula, a measured one (COD 1523233) in space group P6_3/mmc.", "DFT often gives a metal weak moments that the real one lacks, so this one's may not be real.", "In its magnetic order, a distortion strains the crystal by up to 0.8% and shifts atoms by up to 0.01 Å, which is averaged out in the structure that is given."]}, "run_times": {"this_property": ["Our DFT code, r²SCAN single point with density of states (8 atoms, 10×10×10 k-mesh, 18×18×18 k-mesh for the density of states, spin-polarised): 2.3 min on 16 vCPUs (Intel Xeon)."]}}